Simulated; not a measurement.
{"formula": "K2SiAs2", "space_group": "Ibam", "property": "Bader charges", "method": {"name": "r²SCAN+rVV10, with Bader's analysis of the density", "program": "our DFT code", "known_error": "In our tests on over 100 crystals, our DFT code's and VASP's mean charges of an element differed by 0.01 e in the median, and by about 0.3 e at most, in perchlorates, where our DFT code's match a calculation with all the electrons."}, "notes": ["A Bader charge is not an oxidation state: in a salt it's usually smaller, and in an alloy it also counts how the atoms share the space.", "Our own script averages the atoms' charges, and gives any maximum of the density on a bond between two like atoms of a non-metal or metalloid to those atoms.", "The remaining notes are on the crystal's structure and ground state.", "The gap in r²SCAN+rVV10 is typically 20 to 30% too narrow, by our tests."], "structure": {"cell": {"a": 6.932, "b": 13.216, "c": 6.323}, "sites": [["K", "8j", 0.1629, 0.3563, 0], ["Si", "4a", 0, 0, 0.25], ["As", "8j", 0.1688, 0.101, 0]], "relaxed_in": "r²SCAN+rVV10", "starting_structure": "a calculated one from the Materials Project"}, "values": {"mean_charges_e": {"K": 0.78, "Si": 1.12, "As": -1.34}, "mean_basin_volumes_Å3": {"K": 23.2, "Si": 13.4, "As": 42.5}}, "ground_state": {"method": "r²SCAN+rVV10", "program": "our DFT code", "energy_above_hull_meV_per_atom": 0, "magnetic_order": "none"}, "run_times": {"this_property": ["Our DFT code, r²SCAN+rVV10 single point with Bader charges (10 atoms, 128 k-points): 32 s on 4 vCPUs (AMD EPYC)."]}}